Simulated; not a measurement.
{"formula": "Y5Ru2Ga", "space_group": "I4/mcm", "property": "Mössbauer parameters", "of": {"nucleus": "99Ru"}, "method": {"name": "r²SCAN", "program": "dft", "known_error": "In our tests its isomer shifts missed 11 measured ones by 0.06 mm/s on average, of a range of 1.9."}, "notes": ["The parameters are for atoms at rest. Velocities are for the γ ray of 89.4 keV. The coupling is eQVzz, for the excited level's tabulated quadrupole moment Q of +231 mb (Stone, IAEA, INDC(NDS)-0833, 2021).", "The hyperfine field rests on the calculated magnetic order, leaves out its orbital and dipolar parts, which can be as large, and isn't given as a value. In our tests on two oxides, with parallel spins, it was 0.9 and 2.9 times the measured one.", "The isomer shift is against Ru metal, from the density at the nucleus by a straight line that is fitted to the measured shifts of 11 sites. Four of those are complex ions, which we calculated in salts of our own choice. We haven't compared this nucleus's calculated couplings with measured ones.", "The gradients are those of the magnetic state, whose order, uneven filling of the orbitals or slight distortion can give a site a gradient or an asymmetry that the structure's symmetry forbids."], "caution": "The crystal's structure or ground state is in some doubt; see the notes after the results.", "values": {"sites": {"Ru": {"isomer_shift_mm_per_s": 0.24, "quadrupole_coupling_mm_per_s": -0.49, "Vzz_1e21_V_per_m2": -6.3, "asymmetry": 0.0, "Vzz_axis": "at right angles to c (towards a neighbouring Ru)", "contact_hyperfine_field_T": null}}}, "structure": {"cell": {"a": 7.612, "c": 13.48}, "sites": [["Y", "4c", 0, 0, 0], ["Y", "16l", 0.1644, 0.6644, 0.1369], ["Ru", "8h", 0.3637, 0.8637, 0], ["Ga", "4a", 0, 0, 0.25]], "relaxed_in": "r²SCAN", "starting_structure": "a calculated one from the Alexandria database"}, "ground_state": {"method": "r²SCAN", "program": "dft", "energy_above_hull_meV_per_atom": 29, "magnetic_order": "ferromagnetic", "kind_of_order_is_decided_in_this_method": false}, "notes_on_the_results": {"notes": ["At Ru the calculation gives a contact hyperfine field of −0.9 T, counted as positive along the crystal's net spin moment.", "By Löwdin's projections, Ru's d orbitals hold 7.63 electrons, and dxy + dx²−y² − (dxz + dyz)/2 − dz² is +0.07, with z along the axis of Vzz. These counts move charge from anions to cations, so they compare only between sites with like neighbours, and to about 0.03 electron. A positive imbalance makes Vzz more positive, but uneven p orbitals, which aren't counted, often outweigh it.", "The remaining notes are on the crystal's structure and ground state.", "DFT often gives a metal weak moments that the real one lacks, so this one's may not be real."]}, "run_times": {"this_property": ["r²SCAN single point with electric field gradients, 2 runs (16 atoms, spin-polarised): 48 s (245 k-points) and 1.8 min (600 k-points) on 16 vCPUs (AMD EPYC).", "r²SCAN single point (16 atoms, 245 k-points, spin-polarised): 61 s on 16 vCPUs (AMD EPYC).", "Together these used 57 vCPU-minutes."]}}